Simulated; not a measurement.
{"formula": "Ca6MgIn3", "space_group": "P2_1/m", "property": "relaxed structure and formation energy", "method": {"name": "r²SCAN", "program": "dft", "known_error": "On alloys and other crystals with few anions or none in our tests, it missed measured formation enthalpies by 0.05 eV per atom and volumes by 1.5% on average. Its competing phases and elements may have used any of our builds. Put on one zero, their energies agreed within 0.13 meV per atom in nine of ten, but about one magnetic run in fifty ended in another state."}, "notes": ["A learned potential took the relaxation's first steps, and DFT finished it. No distortion of lower symmetry was looked for, except any that an order of spins or orbitals brings, so the crystal may be unstable against one.", "The hull is built from a list of measured and predicted phases of these elements, in the same method. Most of those were relaxed by a learned potential and then loosely by DFT, which in a few left the potential's cell as it was.", "The states at the Fermi level are averaged over about 0.1 eV.", "A label such as Ca1 counts that element's sites, in the structure's order.", "The formation energy is relative to fcc Ca, hcp Mg and tetragonal In.", "Our list of phases has no other structure of this formula, so none was compared."], "values": {"formation_energy_eV_per_atom": -0.379, "energy_above_hull_meV_per_atom": 52, "cohesive_energy_eV_per_atom": 2.52, "band_gap_eV": 0.0, "states_at_fermi_level_per_eV_per_atom": 0.41, "unenhanced_sommerfeld_coefficient_mJ_per_K2_per_mol_of_atoms": 0.96, "density_g_per_cm3": 3.31, "volume_Å3_per_atom": 30.6, "magnetic_order": "none", "dimensions_of_bonding": 3, "is_polar": false, "nearest_neighbours_Å": {"Ca–In": 3.24, "Ca–Mg": 3.32, "Ca–Ca": 3.45}, "neighbours": {"Ca1": "7 In at 3.29 to 3.55 Å and 5 Ca (1 at 3.56, 2 at 3.58 and 2 at 3.60 Å) [anticuboctahedron]", "Ca2": "4 In (1 at 3.27, 2 at 3.43 and 1 at 3.49 Å), 3 Mg (1 at 3.39 and 2 at 3.40 Å) and 7 Ca at 3.68 to 4.02 Å", "Ca3": "8 Ca at 3.45 to 3.88 Å and 4 In (2 at 3.50, 1 at 3.53 and 1 at 3.82 Å) [anticuboctahedron]", "Ca4": "4 In (1 at 3.32, 2 at 3.33 and 1 at 3.79 Å), 1 Mg at 3.34 Å and 6 Ca at 3.45 to 3.65 Å", "Ca5": "4 In (1 at 3.26, 2 at 3.42 and 1 at 3.79 Å), 3 Mg (1 at 3.32 and 2 at 3.44 Å) and 7 Ca at 3.60 to 4.02 Å", "Ca6": "5 In at 3.24 to 3.49 Å, 1 Mg at 3.43 Å and 5 Ca (2 at 3.58, 1 at 3.68 and 2 at 3.73 Å)", "Mg": "8 Ca at 3.32 to 3.44 Å and 2 Mg at 3.71 Å", "In1": "8 Ca at 3.24 to 3.49 Å and 3 In (2 at 3.57 and 1 at 3.60 Å)", "In2": "11 Ca at 3.33 to 3.79 Å and 1 In at 3.60 Å [anticuboctahedron]", "In3": "9 Ca at 3.26 to 3.82 Å and 2 In at 3.57 Å"}, "shortest_distances_of_other_pairs_Å": {"Mg–In": 3.98}, "lowest_mixture_of_other_formulas": [{"formula": "Ca2In", "space_group": "Pnma", "share_of_atoms": 0.8, "formation_energy_eV_per_atom": -0.468, "structure_is_from": "the Materials Project"}, {"formula": "Ca2Mg3In", "space_group": "P6_3/mmc", "share_of_atoms": 0.2, "formation_energy_eV_per_atom": -0.287, "structure_is_from": "our own calculations"}], "energy_above_that_mixture_meV_per_atom": 52}, "structure": {"cell": {"a": 9.583, "b": 5.53, "c": 12.276, "beta": 109.83}, "sites": [["Ca", "2e", 0.0334, 0.25, 0.4194], ["Ca", "2e", 0.2411, 0.25, 0.0018], ["Ca", "2e", 0.3596, 0.25, 0.3367], ["Ca", "2e", 0.3988, 0.25, 0.6267], ["Ca", "2e", 0.669, 0.25, 0.2031], ["Ca", "2e", 0.8444, 0.25, 0.8266], ["Mg", "2e", 0.5418, 0.25, 0.9153], ["In", "2e", 0.11, 0.25, 0.7186], ["In", "2e", 0.7312, 0.25, 0.5252], ["In", "2e", 0.9619, 0.25, 0.1249]], "relaxed_in": "r²SCAN", "before_relaxation": {"source": "a calculated one from the Alexandria database", "space_group": "P2_1/m", "cell": {"a": 9.563, "b": 5.572, "c": 12.26, "beta": 109.62}, "sites": [["Ca", "2e", 0.0334, 0.25, 0.4191], ["Ca", "2e", 0.2428, 0.25, 0.0013], ["Ca", "2e", 0.356, 0.25, 0.3315], ["Ca", "2e", 0.4047, 0.25, 0.6246], ["Ca", "2e", 0.6664, 0.25, 0.2032], ["Ca", "2e", 0.8461, 0.25, 0.8264], ["Mg", "2e", 0.544, 0.25, 0.9136], ["In", "2e", 0.1133, 0.25, 0.7162], ["In", "2e", 0.7291, 0.25, 0.5249], ["In", "2e", 0.9601, 0.25, 0.1229]]}}, "notes_on_the_results": {"notes": ["No moments survive from a start with parallel spins."]}, "run_times": {"relaxation_and_ground_state": ["The learned potential PET-MAD, first guess at the structure, which DFT may not use (20 atoms): 16 s on 4 vCPUs (AMD EPYC).", "r²SCAN single point (20 atoms, 18 k-points, spin-polarised): 63 s on 4 vCPUs (Intel Xeon).", "r²SCAN single point, 3 runs (20 atoms): from 20 s (60 k-points, light settings) to 45 s (60 k-points, spin-polarised, light settings) on 16 vCPUs (Intel Xeon), summing to 93 s.", "r²SCAN relaxation (20 atoms, 60 k-points, 5 steps): 52 s on 16 vCPUs (Intel Xeon).", "r²SCAN single point with band energies (20 atoms, 72 k-points, bands at 128 k-points): 36 s on 16 vCPUs (AMD EPYC).", "Together these used 54 vCPU-minutes."]}}